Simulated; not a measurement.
{"formula": "Pd5CdP", "space_group": "P4/mmm", "property": "Bader charges", "method": {"name": "r²SCAN, with Bader's analysis of the density", "program": "our DFT code", "known_error": "In our tests on over 100 crystals, our DFT code's and VASP's mean charges of an element differed by 0.01 e in the median, and by about 0.3 e at most, in perchlorates, where our DFT code's match a calculation with all the electrons."}, "notes": ["Sites are numbered by element in the order of the structure's list, and are given only where an element's atoms differ by 0.05 e or more.", "A Bader charge is not an oxidation state: in a salt it's usually smaller, and in an alloy it also counts how the atoms share the space.", "Our own script averages the atoms' charges, and gives any maximum of the density on a bond between two like atoms of a non-metal or metalloid to those atoms.", "Electrons between the atoms, as in an electride, count as an atom's unless the density has a maximum there."], "values": {"mean_charges_e": {"Pd": -0.13, "Cd": 0.54, "P": 0.09}, "charges_of_unlike_sites_e": {"Pd1": -0.26, "Pd2": -0.09}, "mean_basin_volumes_Å3": {"Pd": 16.3, "Cd": 14.8, "P": 12.3}}, "structure": {"cell": {"a": 3.936, "c": 6.996}, "sites": [["Pd", "1a", 0, 0, 0], ["Pd", "4i", 0, 0.5, 0.3006], ["Cd", "1c", 0.5, 0.5, 0], ["P", "1b", 0, 0, 0.5]], "relaxed_in": "r²SCAN", "starting_structure": "a calculated one from the Materials Project"}, "ground_state": {"method": "r²SCAN", "program": "our DFT code", "energy_above_hull_meV_per_atom": 0, "magnetic_order": "none"}, "run_times": {"this_property": ["Our DFT code, r²SCAN single point with Bader charges (7 atoms, 810 k-points): 14 s on 4 vCPUs (AMD EPYC)."]}}